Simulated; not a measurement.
{"formula": "Ba2PbF8", "space_group": "Cm", "property": "spin–orbit splittings at the band edges", "method": {"name": "r²SCAN with spin–orbit coupling", "program": "dft", "known_error": "In our tests on 11 semiconductors with no atom heavier than tellurium, r²SCAN's split-off energies were typically 5% under the measured ones (in Carrier and Wei, arXiv:cond-mat/0403409), while its gaps are usually too narrow, and its spin splittings have had only one test against measurement (Sakano et al., arXiv:1205.3005)."}, "notes": ["The bands, and so the gap, were made self-consistent with spin–orbit coupling, with no atom moved.", "Coordinates of k are in the reciprocal axes of the conventional cell.", "The remaining notes are on the crystal's structure and ground state.", "The gap of a halide in r²SCAN is typically 25 to 35% too narrow, by our tests."], "caution": "The crystal's structure or ground state is in some doubt; see the notes after the results.", "structure": {"cell": {"a": 6.646, "b": 14.85, "c": 4.312, "beta": 126.15}, "sites": [["Ba", "4b", 0, 0.1702, 0], ["Pb", "2a", 0.4937, 0, 0.068], ["F", "2a", 0.1832, 0, 0.0963], ["F", "2a", 0.6331, 0, 0.6845], ["F", "4b", 0.0037, 0.2736, 0.495], ["F", "4b", 0.2741, 0.4034, 0.305], ["F", "4b", 0.2908, 0.1128, 0.7519]], "relaxed_in": "r²SCAN", "starting_structure": "a calculated one from the Alexandria database"}, "values": {"r²SCAN_gap_without_the_coupling_eV": 3.05, "r²SCAN_gap_with_the_coupling_eV": 3.08, "valence_top_at": "zone-boundary point k = (0, 0, 0.5)", "conduction_bottom_at": "Γ", "valence_spin_splitting_meV": 0, "valence_spin_splitting_coefficient_α_eV_Å": "under 0.05", "conduction_spin_splitting_meV": 0, "conduction_spin_splitting_coefficient_α_eV_Å": "under 0.05"}, "ground_state": {"method": "r²SCAN", "program": "dft", "energy_above_hull_meV_per_atom": 45, "magnetic_order": "none"}, "notes_on_the_results": {"notes": ["Without the coupling, neither edge is a threefold level that lies clear of the other bands, so no split-off energy is given.", "Spins at the valence edge: the band's two branches lie within 1 meV of each other. Near the zone-boundary point k = (0, 0, 0.5) they have no splitting that is linear in k, or one with a coefficient under 0.05 eV Å. The fit gives about 0.017, which is too small to be resolved here.", "Spins at the conduction edge: the band's two branches lie within 1 meV of each other. Near Γ they have no splitting that is linear in k, or one with a coefficient under 0.05 eV Å. The fit gives about 0.013, which is too small to be resolved here.", "The remaining notes are on the crystal's structure and ground state.", "The crystal lies 45 meV per atom above another structure of this formula, one built by analogy with a form of Ba₂ZrF₈, in space group Pnma."]}, "run_times": {"this_property": ["r²SCAN+SOC single point with band energies (11 atoms, 60 k-points, with a search for the band edges over many further k-points): 25 s on 16 vCPUs (AMD EPYC)."]}}